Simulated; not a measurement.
{"defect": "a vacancy of O", "passivant": "2 Y in place of 2 Hf beside it", "place": "0.7 Å into the monoclinic HfO₂ from interface 1, monoclinic HfO₂(001) under amorphous SiO₂", "stack": "monoclinic HfO₂(001) on amorphous SiO₂", "series": ["the passivants of one O vacancy (at O191, a vacancy of O) in a stack of monoclinic HfO₂(001) on amorphous SiO₂, by the passivant"], "model": "The clean cell has 267 atoms and is 11.5 × 11.6 Å in the plane. It repeats 13 Å of monoclinic HfO₂ and 14 Å of amorphous SiO₂, with no vacuum. The periodic stack has 13 Å of monoclinic HfO₂(001), at its own lattice, and 14 Å of amorphous SiO₂, with two abrupt interfaces and no hydrogen. The glass was melted and quenched between the crystal's faces, with springs to keep the crystal whole, on the learned potential NEP89, and then annealed on the learned potential PET-MAD, while a restraint kept the layers from polarising along the normal. This one was chosen from 8 that r²SCAN relaxed, by their energies, gaps, built-in fields and odd coordinations. r²SCAN aged it by keeping whichever of 377 local disturbances lowered it, and relaxed its atoms and its period. It is one model of many possible local structures.", "method": "Plane-wave PAW DFT in our DFT code, with waves that fade out about a cutoff of 510 eV and end at 561, the one k-point (¼, ¼, ¼) and 0.01 eV of Gaussian smearing. The meta-GGA r²SCAN and the screened hybrid HSE06 each relaxed all the atoms, at a fixed lattice. The learned potential PET-MAD, which knows no charge, relaxed 34 starts of the bare defect and 56 with the passivant, and proposed their forms. Rough neutral single points, and then the relaxed states' orbitals, suggested which charges could be stable with the Fermi level between about -0.5 and 6.9 eV on HSE06's scale below. No charge past ±4 was tried, nor past ±2 in a cell that differs from the clean one only by an O atom or an added H. r²SCAN relaxed the likeliest forms, and any that were built by rule, with the charge +2, +1 or 0 when bare and 0, −1, −2 or −3 with the passivant. In each charge that the bare defect or the passivated one held, it also relaxed any new form among the lowest two that another learned potential found from those forms and 32 or more distortions. For the bare and the passivated defect that search had two rounds, whose starts and forms are counted together, repeats included. The second had more and other distortions, and handed up to twice as many forms to r²SCAN. HSE06 relaxed the lowest of them, and further starts. Each charge's lowest state was then solved again with a free spin and a search for lower electronic states. A charge counts only if it stays at the defect, and its periodic images are removed by this study's own solution of Komsa and Pasquarello's model for layered dielectrics. The single points are only of the charges that HSE06 holds. So small a cell can't show a shallow level. A layer's band edges are calculated apart, in the same functional on a k-mesh, and lined up by the potential at its inner atoms. They are the bulk material's, and lack a thin layer's confinement, though a monolayer's are those of the lone sheet. A crystal's have r²SCAN's shift from spin–orbit coupling, which nothing else has, and a glass's lie in the tails of its bands. No energy has vibrations or temperature.", "known_errors": "Against 10 measured activation energies of H₂'s reaction with dangling bonds and of the H's loss, with zero-point terms, HSE06 was 0.35 eV off on average (16% of their size). That missed our marks, but beat predicting no change between like cases. The others' mean misses were: HISS 0.36 eV (17%), r²SCAN 0.39 eV (18%). At the Si and Ge of a channel, its barriers counted from H₂ in the gas were on average 0.33 eV too low (21%), and its energies to free an H atom 0.48 eV too high (18%). Some of the measured barriers count from H₂ dissolved in the oxide, which could move that first error by 0.1 eV (6%) either way. Those are all in Si, SiGe, SiC or SiO₂, and no other material's, passivant's or step's energy was checked. r²SCAN's anharmonic X–H stretches were on average 2.6% from 12 measured ones, some of them on free surfaces. That failed our check, as it did no better between like cases than predicting no change. Against 10 measured levels of dangling bonds at Si and SiC under SiO₂, HSE06 was 0.58 eV off on average (28% of the gap). That failed our check, as it did no better between like cases than predicting no change. On Si its +1/0 levels were on average 0.31 eV too low (28%), and its 0/−1 levels 0.13 eV too high (12%). On SiC those of a C adatom over a second-layer C, which may not be the measured centre, were 2.01 eV too high (62%). Against 46 measured levels of main-group defects in bulk crystals, placed in the middle of such stacks' channels, HSE06 gave a value for 43, and was 0.13 eV off on average (7% of the gap). That missed our marks, but beat predicting no change between like cases. Against 24 measured levels of transition metals placed likewise, HSE06 was 0.18 eV off on average (13% of the gap). That passed our check. Against 9 measured levels in insulators, which are less surely assigned, HSE06 gave a value for 7, and was 0.54 eV off on average (8% of the insulator's calculated gap), mostly too low. That missed our marks, but beat predicting no change between like cases. Against 36 measured valence offsets at insulators, HSE06 was 0.73 eV off on average (36% of their size), mostly too low. That missed our marks, but beat predicting no change between like cases. HSE06's isotropic hyperfine couplings were a median of 22% from 9 measured ones. That missed our marks, but beat predicting no change between like cases. This stack's HSE06 barrier for holes from monoclinic HfO₂ into amorphous SiO₂, as a mean over its interfaces, is 0.44 eV (43%) under the median of 2 laboratories' measurements. A 4×4 k-mesh moved r²SCAN's formation energies of seven defects by up to 0.03 eV (about 1%) in a stack on Si that is 12 Å wide, and a Si vacancy's by 0.18 eV (about 5%) in one of 11 Å. The search for forms had one round unless the method says two, and it can miss a lower one, above all in a glass. After one round, a harder search put some charge over 0.1 eV lower in r²SCAN in 18 of 70 random defects, by 0.55 eV on average (19% of those formation energies) and up to 1.3. After two, a third round did so in 8 of 50 others, by 0.47 eV on average (23% of those formation energies) and up to 1.0. A state with fewer than two unpaired electrons had our DFT code's light search for lower electronic states, and its standard one lowered none of 180 such states. In 139 defects, VASP's r²SCAN levels on the same structures differed by 0.02 eV on average (0.8% of the first layer's HSE06 gap). In 73 cases drawn at random, a wider search from another seed found a passivated form over 0.1 eV lower in r²SCAN for 21, by up to 3.44 eV (74% of its binding energy). In 69 cases, VASP's r²SCAN binding energy on the same structures differed by 0.03 eV on average (0.5%).", "notes": ["With the passivant: In charge −1 and −2 the atoms ended in different forms in HSE06 and r²SCAN, so part of their difference is one of structure.", "With the passivant: At a level outside the gap of monoclinic HfO₂, one of the two charges would in time give its carrier to those bands. It stays at the defect here, since this thin cell's gap is wider or its own atoms hold it."], "conventions": "Edges, levels and orbitals count from each functional's own valence edge of monoclinic HfO₂, where that layer comes nearest to the bare defect. A built-in field makes that edge vary with depth, which moves any energy that changes the charge. A binding energy is what it takes to remove the passivant, and a reaction energy is negative where passivation gives energy off. A solid element has its r²SCAN structure, a dense k-mesh, and no spin unless it's Cr, Mn, Fe, Co or Ni. A hybrid's energy for a metal is a doubtful zero, as the program often warned there of an unstable state, and its search lowered Co and Ni by 0.1 to 0.3 eV an atom. An energy at an edge or at mid-gap has the Fermi level there in monoclinic HfO₂, and each defect in its lowest held charge. Atoms keep their numbers in the clean stack, added ones follow those, and z runs across the layers. Each near atom is at its periodic image nearest the defect, so a bond may cross the cell's edge. An IAO charge is an atom's charge in our DFT code's intrinsic atomic orbitals.", "band_edges_eV": {"HSE06": {"monoclinic HfO₂": {"valence": 0.0, "conduction": 5.68}, "amorphous SiO₂": {"valence": -0.54, "conduction": 6.93}}, "HISS": {"monoclinic HfO₂": {"valence": 0.0, "conduction": 6.51}, "amorphous SiO₂": {"valence": -0.62, "conduction": 7.92}}, "TASK": {"monoclinic HfO₂": {"valence": 0.0, "conduction": 5.51}, "amorphous SiO₂": {"valence": -0.47, "conduction": 8.02}}, "r²SCAN": {"monoclinic HfO₂": {"valence": 0.0, "conduction": 4.58}, "amorphous SiO₂": {"valence": -0.45, "conduction": 5.91}}, "G₀W₀ from HSE06, in the bulk crystal, on HSE06's scale, with no like correction to the defect's levels": {"known_error": "G₀W₀'s edges aren't shown to be better than the hybrids'. It has no vertex terms or vibrations, its gap of Si is 1.41 eV, or 26% over the 1.12 measured at room temperature, and a start from r²SCAN made seven crystals' gaps 6 to 15% narrower.", "monoclinic HfO₂": {"valence": -0.84, "conduction": 5.76}}}, "reaction_energy_at_mid-gap_eV": {"exchanging atoms with hcp Y and hcp Hf": {"r²SCAN": -1.26}}, "effect on the gap of monoclinic HfO₂": {"bare, it has a deep level in the gap; with the passivant, it has a deep level in the gap": ["HSE06", "HISS", "TASK", "r²SCAN"]}, "lowest_held_charges_as_the_Fermi_level_rises_through_that_gap": {"bare": {"HSE06": ["+2", "+1", "0"], "HISS": ["+2", "+1", "0"], "TASK": ["+2", "+1", "0"], "r²SCAN": ["+2", "+1", "0"]}, "passivated": {"HSE06": ["0", "−1"], "HISS": ["0", "−1"], "TASK": ["0", "−2"], "r²SCAN": ["0", "−1"]}}, "charge_transition_levels_eV": {"bare": {"+2/+1": {"HSE06": 3.91, "HISS": 4.47, "TASK": 3.54, "r²SCAN": 3.13}, "+1/0": {"HSE06": 4.51, "HISS": 5.15, "TASK": 4.19, "r²SCAN": 3.8}}, "passivated": {"0/−1": {"HSE06": 5.15, "HISS": 5.81, "TASK": 5.43, "r²SCAN": 4.36}, "−1/−2": {"HSE06": 5.87, "HISS": 6.78, "TASK": 5.03, "r²SCAN": 5.01}}}, "agreement_of_the_functionals": {"all_give_the_reaction_with_the_elements_one_sign": true}, "bare_at_mid-gap_in_HSE06": [{"charge": "+2", "net_spin_moment_mu_B": 0, "atoms": [{"atom": "Hf44", "bonds_angstrom": {"O121": 2.043, "O104": 2.046, "O97": 2.054, "O118": 2.08, "O135": 2.115, "O149": 2.172}, "iao_charge": 1.58, "iao_charge_in_the_clean_stack": 1.54}, {"atom": "Hf49", "bonds_angstrom": {"O124": 1.923, "O141": 2.015, "O114": 2.037, "O108": 2.096, "O244": 2.182}, "iao_charge": 1.6, "iao_charge_in_the_clean_stack": 1.58}], "distances_across_the_defect_angstrom": {"Hf44–Hf49": 4.09}, "largest_move_of_a_host_atom_angstrom": {"within 5 Å": 0.47, "beyond": 0.18}, "localised_orbitals": [{"eV": 4.91, "spin": "both", "filling": 0.0, "share_on_the_near_atoms": 0.74, "largest_shares": {"Hf49": 0.26, "Hf44": 0.17, "O244": 0.06, "O149": 0.05}}], "included_correction_for_periodic_images_eV": 0.22}], "passivated_in_HSE06": [{"charge": "0", "net_spin_moment_mu_B": 0, "atoms": [{"atom": "Y268", "bonds_angstrom": {"O135": 2.189, "O121": 2.237, "O97": 2.277, "O118": 2.298, "O104": 2.312, "O149": 2.341, "O248": 2.552}, "iao_charge": 1.29}, {"atom": "Y269", "bonds_angstrom": {"O124": 2.137, "O114": 2.165, "O141": 2.235, "O244": 2.251, "O108": 2.3}, "iao_charge": 1.34}, {"atom": "Hf43", "bonds_angstrom": {"O129": 1.977, "O93": 2.059, "O111": 2.075, "O253": 2.135, "O108": 2.151, "O141": 2.166}, "iao_charge": 1.59, "iao_charge_in_the_clean_stack": 1.63}, {"atom": "O133", "bonds_angstrom": {"Si157": 1.589, "Si171": 1.599}, "bond_angles_degrees": [142.2], "iao_charge": -0.91, "iao_charge_in_the_clean_stack": -0.87}, {"atom": "Hf50", "bonds_angstrom": {"O266": 1.98, "O130": 2.001, "O111": 2.121, "O135": 2.154, "O104": 2.239, "O255": 2.263, "O98": 2.411}, "iao_charge": 1.59, "iao_charge_in_the_clean_stack": 1.61}, {"atom": "Si171", "bonds_angstrom": {"O142": 1.598, "O133": 1.599, "O135": 1.607, "O253": 1.648}, "bond_angles_degrees": [104.5, 105.5, 105.7, 109.8, 111.6, 119.3], "iao_charge": 1.77, "iao_charge_in_the_clean_stack": 1.77}, {"atom": "O248", "bonds_angstrom": {"Si189": 1.646, "Hf48": 2.152, "Y268": 2.552}, "bond_angles_degrees": [100.3, 120.1, 134.9], "iao_charge": -0.9, "iao_charge_in_the_clean_stack": -0.88}], "new_bonds_angstrom": {"Hf34–O121": 2.61, "Hf50–O98": 2.41, "O97–Y268": 2.28, "O104–Y268": 2.31, "O108–Y269": 2.3, "O114–Y269": 2.16, "O118–Y268": 2.3, "O121–Y268": 2.24, "O124–Y269": 2.14, "O133–Si171": 1.6, "O135–Y268": 2.19, "O141–Y269": 2.23, "O149–Y268": 2.34, "O244–Y269": 2.25, "O248–Y268": 2.55}, "broken_bonds_angstrom": {"Hf43–O133": 3.3, "Hf50–O133": 3.23, "Si171–O248": 2.95}, "largest_move_of_a_host_atom_angstrom": {"within 5 Å": 1.01, "beyond": 0.23}, "localised_orbitals": [{"eV": 6.0, "spin": "both", "filling": 0.0, "share_on_the_near_atoms": 0.66, "largest_shares": {"Y269": 0.23, "Y268": 0.09, "O97": 0.06, "Hf39": 0.05}}], "included_correction_for_periodic_images_eV": 0.0, "near_atoms_angstrom": {"Y269": [0.73, -1.86, -0.03], "O97": [-0.21, 0.39, -1.95], "Y268": [-0.64, 1.94, -0.34], "O248": [1.46, 1.56, 1.06], "O149": [-2.2, 0.97, 1.12], "O114": [2.08, -0.95, -1.46], "O244": [2.35, -0.84, 1.16], "O124": [-1.14, -2.46, -0.88], "Si189": [1.96, 0.4, 2.12], "O146": [-1.5, -1.29, 2.27], "O242": [0.74, -0.18, 2.99], "O121": [1.27, 2.61, -1.28], "O118": [-2.57, 1.39, -1.46], "Si161": [-2.29, 0.16, 2.5], "O135": [-0.56, 3.8, 0.81], "Hf48": [2.9, 2.65, -0.11], "O108": [1.29, -3.43, -1.62], "O141": [0.96, -3.82, 1.01], "O104": [-1.17, 3.7, -1.74], "Hf39": [-0.65, -3.73, -2.49], "O255": [-1.58, -4.34, 0.81], "Si171": [0.67, 4.33, 1.71], "O142": [1.12, 3.47, 2.99], "Si157": [-0.35, -4.35, 1.84], "O253": [1.92, 4.56, 0.67], "O130": [-3.39, 4.2, -0.81], "Hf43": [1.73, -5.2, -0.48], "O98": [-2.57, -4.55, -1.73], "Hf50": [-1.78, 5.24, -0.23], "O111": [-0.17, -5.59, -1.22], "O266": [-2.67, 5.11, 1.53], "O93": [2.13, 5.27, -2.21], "O133": [0.17, 5.73, 2.29], "O129": [3.69, -5.01, -0.59]}}, {"charge": "−1", "net_spin_moment_mu_B": 1, "atoms": [{"atom": "Y268", "bonds_angstrom": {"O121": 2.202, "O135": 2.204, "O118": 2.249, "O97": 2.285, "O149": 2.3, "O104": 2.513, "Y269": 3.512}, "iao_charge": 1.05}, {"atom": "Y269", "bonds_angstrom": {"O124": 2.153, "O114": 2.203, "O141": 2.243, "O244": 2.274, "O108": 2.522, "O146": 2.948, "Y268": 3.512}, "iao_charge": 1.11}], "new_bonds_angstrom": {"O97–Y268": 2.28, "O104–Y268": 2.51, "O108–Y269": 2.52, "O114–Y269": 2.2, "O118–Y268": 2.25, "O121–Y268": 2.2, "O124–Y269": 2.15, "O133–Si171": 1.87, "O135–Y268": 2.2, "O141–Y269": 2.24, "O146–Y269": 2.95, "O149–Y268": 2.3, "Si161–O249": 1.84, "O244–Y269": 2.27, "Y268–Y269": 3.51}, "largest_move_of_a_host_atom_angstrom": {"within 5 Å": 0.7, "beyond": 0.65}, "hirshfeld_spins": {"Y269": 0.37, "Y268": 0.36}, "hyperfine_couplings_MHz": [{"atom": "Y268", "isotope": "Y-89", "isotropic": -158.6, "principal_values": [-174.2, -151.6, -150.1]}, {"atom": "Y269", "isotope": "Y-89", "isotropic": -157.3, "principal_values": [-174.0, -149.6, -148.3]}, {"atom": "O242", "isotope": "O-17", "isotropic": -21.9, "principal_values": [-25.3, -20.2, -20.1]}, {"atom": "O97", "isotope": "O-17", "isotropic": -12.8, "principal_values": [-17.2, -10.8, -10.4]}], "localised_orbitals": [{"eV": 4.63, "spin": "up", "filling": 1.0, "share_on_the_near_atoms": 0.95, "largest_shares": {"Y269": 0.33, "Y268": 0.32}}], "included_correction_for_periodic_images_eV": 0.03}, {"charge": "−2", "net_spin_moment_mu_B": 0, "atoms": [{"atom": "Y268", "bonds_angstrom": {"O121": 2.193, "O135": 2.228, "O97": 2.292, "O118": 2.301, "O104": 2.332, "O149": 2.376, "O248": 2.59}, "iao_charge": 1.32}, {"atom": "Y269", "bonds_angstrom": {"O141": 2.076, "O244": 2.237, "O124": 2.301, "O114": 2.35, "O108": 2.387, "Si157": 2.814}, "iao_charge": 1.12}, {"atom": "Hf47", "bonds_angstrom": {"O241": 1.906, "O245": 2.002, "O129": 2.106, "O138": 2.204, "O265": 2.342, "O117": 2.399}, "iao_charge": 1.65, "iao_charge_in_the_clean_stack": 1.64}, {"atom": "O105", "bonds_angstrom": {"Hf31": 2.058, "Hf41": 2.078, "Hf37": 2.09}, "bond_angles_degrees": [106.1, 109.0, 142.3], "iao_charge": -0.75, "iao_charge_in_the_clean_stack": -0.79}, {"atom": "Hf50", "bonds_angstrom": {"O266": 2.006, "O130": 2.015, "O135": 2.1, "O255": 2.127, "O111": 2.135, "O104": 2.305, "O98": 2.556}, "iao_charge": 1.58, "iao_charge_in_the_clean_stack": 1.61}, {"atom": "O133", "bonds_angstrom": {"Si171": 1.615, "Si157": 1.705, "Hf43": 2.604}, "bond_angles_degrees": [88.4, 100.6, 162.1], "iao_charge": -0.89, "iao_charge_in_the_clean_stack": -0.87}, {"atom": "O141", "bonds_angstrom": {"Hf43": 1.903, "Y269": 2.076}, "bond_angles_degrees": [109.3], "iao_charge": -0.7, "iao_charge_in_the_clean_stack": -0.86}, {"atom": "Si157", "bonds_angstrom": {"O255": 1.682, "O194": 1.695, "O133": 1.705, "Y269": 2.814}, "bond_angles_degrees": [97.7, 100.1, 105.9, 106.6, 109.9, 131.2], "iao_charge": 1.0, "iao_charge_in_the_clean_stack": 1.75}], "new_bonds_angstrom": {"Hf50–O98": 2.56, "O97–Y268": 2.29, "O104–Y268": 2.33, "O108–Y269": 2.39, "O114–Y269": 2.35, "O118–Y268": 2.3, "O121–Y268": 2.19, "O124–Y269": 2.3, "O133–Si171": 1.61, "O135–Y268": 2.23, "O141–Y269": 2.08, "O149–Y268": 2.38, "Si157–Y269": 2.81, "O244–Y269": 2.24, "O248–Y268": 2.59}, "broken_bonds_angstrom": {"Hf47–O105": 3.06, "Hf50–O133": 2.98, "O141–Si157": 2.9, "Si171–O248": 2.95}, "largest_move_of_a_host_atom_angstrom": {"within 5 Å": 1.38, "beyond": 0.34}, "localised_orbitals": [{"eV": 3.21, "spin": "both", "filling": 1.0, "share_on_the_near_atoms": 0.75, "largest_shares": {"Si157": 0.47, "Y269": 0.11, "O141": 0.09, "O255": 0.08}}], "included_correction_for_periodic_images_eV": 0.13}], "higher_forms_with_the_passivant": {"charge 0": {"r²SCAN": [{"eV_higher": 0.12, "net_spin_moment_mu_B": 0, "new_bonds_angstrom": {"O97–Y268": 2.25, "O104–Y268": 2.31, "O108–Y269": 2.36, "O114–Y269": 2.19, "O118–Y268": 2.22, "O121–Y268": 2.18, "O124–Y269": 2.11, "O133–Si171": 1.85, "O135–Y268": 2.17, "O141–Y269": 2.17, "O149–Y268": 2.26, "Si161–O249": 1.84, "O244–Y269": 2.28}}, {"eV_higher": 0.19, "net_spin_moment_mu_B": 0, "new_bonds_angstrom": {"O97–Y268": 2.24, "O104–Y268": 2.27, "O108–Y269": 2.35, "O114–Y269": 2.18, "O118–Y268": 2.22, "O121–Y268": 2.17, "O124–Y269": 2.11, "O133–Si171": 1.88, "O135–Y268": 2.18, "O141–Y269": 2.17, "O149–Y268": 2.28, "O244–Y269": 2.28}}]}, "charge −1": {"HSE06": [{"eV_higher": 0.04, "net_spin_moment_mu_B": 1, "new_bonds_angstrom": {"O97–Y268": 2.29, "O104–Y268": 2.52, "O108–Y269": 2.46, "O114–Y269": 2.19, "O118–Y268": 2.33, "O121–Y268": 2.22, "O124–Y269": 2.17, "O133–Si171": 1.61, "O135–Y268": 2.25, "O141–Y269": 2.31, "O149–Y268": 2.35, "O244–Y269": 2.25, "O248–Y268": 2.68}, "broken_bonds_angstrom": {"Hf43–O133": 3.24, "Hf50–O133": 2.96, "Si171–O248": 2.75}}], "r²SCAN": [{"eV_higher": 0.06, "net_spin_moment_mu_B": 1, "new_bonds_angstrom": {"O97–Y268": 2.3, "O104–Y268": 2.52, "O108–Y269": 2.53, "O114–Y269": 2.21, "O118–Y268": 2.25, "O121–Y268": 2.21, "O124–Y269": 2.16, "O133–Si171": 1.86, "O135–Y268": 2.21, "O141–Y269": 2.25, "O146–Y269": 2.95, "O149–Y268": 2.3, "Si161–O249": 1.85, "O244–Y269": 2.28, "Y268–Y269": 3.5}}]}, "charge −2": {"HSE06": [{"eV_higher": 0.04, "net_spin_moment_mu_B": 0, "new_bonds_angstrom": {"Hf34–O121": 2.35, "Hf50–O98": 2.54, "O97–Y268": 2.3, "O104–Y268": 2.54, "O108–Y269": 2.48, "O114–Y269": 2.17, "O118–Y268": 2.37, "O121–Y268": 2.34, "O124–Y269": 2.18, "O133–Si171": 1.61, "O135–Y268": 2.26, "O141–Y269": 2.33, "O149–Y268": 2.39, "O244–Y269": 2.24, "O248–Y268": 2.55}, "broken_bonds_angstrom": {"Hf43–O133": 3.29, "Hf50–O133": 3.12, "Si171–O248": 2.73}}], "r²SCAN": [{"eV_higher": 0.05, "net_spin_moment_mu_B": 0, "new_bonds_angstrom": {"Hf34–O121": 2.78, "Hf50–O98": 2.56, "O97–Y268": 2.3, "O104–Y268": 2.34, "O108–Y269": 2.41, "O114–Y269": 2.36, "O118–Y268": 2.31, "O121–Y268": 2.21, "O124–Y269": 2.31, "O133–Si171": 1.61, "O135–Y268": 2.23, "O141–Y269": 2.08, "O149–Y268": 2.37, "Si157–Y269": 2.82, "O244–Y269": 2.24, "O248–Y268": 2.55}, "broken_bonds_angstrom": {"Hf47–O105": 3.05, "Hf50–O133": 2.99, "O141–Si157": 2.91, "Si171–O248": 2.97}}, {"eV_higher": 0.28, "net_spin_moment_mu_B": 0, "new_bonds_angstrom": {"Hf34–O121": 2.29, "Hf50–O98": 2.49, "O97–Y268": 2.3, "O104–Y268": 2.38, "O108–Y269": 2.37, "O114–Y269": 2.15, "O118–Y268": 2.38, "O121–Y268": 2.3, "O124–Y269": 2.16, "O133–Si171": 1.61, "O135–Y268": 2.23, "O141–Y269": 2.28, "O149–Y268": 2.35, "O244–Y269": 2.23, "O248–Y268": 2.63}, "broken_bonds_angstrom": {"Hf43–O133": 3.35, "Hf50–O133": 3.18, "Si171–O248": 2.73}}]}}, "charges_tried_and_not_held_with_the_passivant": {"r²SCAN": {"−3": "an electron lay in the stack's own empty states, wholly or in part"}}, "run_times": ["r²SCAN relaxation in our DFT code, 4 runs (266 to 267 atoms): 122 to 332 s each on 16 vCPUs (AMD EPYC).", "search of the defect's forms with the learned potential PET-MAD, 4 runs (266 atoms): 150 to 352 s each on 16 vCPUs (AMD EPYC).", "r²SCAN single point with a search for lower states in our DFT code, 4 runs (266 to 267 atoms): 174 to 376 s each on 32 vCPUs (AMD EPYC).", "r²SCAN rough single points on the proposed forms in our DFT code, 4 runs (266 atoms): 48 to 374 s each on 16 vCPUs (AMD EPYC, AMD EPYC 9755, Intel Xeon Platinum 8488C).", "relaxations with a learned potential, and not DFT, 12 runs (266 atoms): 8 to 17 s each on one shared H100.", "HSE06 relaxation in our DFT code, 4 runs (266 to 267 atoms): 339 to 890 s each on 32 vCPUs (AMD EPYC).", "HSE06 single point with a search for lower states in our DFT code, 3 runs (266 to 267 atoms): 61 to 67 s each on one H200.", "HSE06 single point with a search for lower states in our DFT code, 4 runs (266 atoms): 67 to 73 s each on one H100.", "HISS single point with a search for lower states in our DFT code, 3 runs (266 to 267 atoms): 87 to 106 s each on one H200.", "HISS single point with a search for lower states in our DFT code, 4 runs (266 atoms): 79 to 125 s each on one H100.", "TASK single point with a search for lower states in our DFT code, 3 runs (266 atoms): 181 to 414 s each on 32 vCPUs (AMD EPYC).", "TASK single point with a search for lower states in our DFT code (267 atoms): 20 s on one H200.", "r²SCAN relaxation in our DFT code, 30 runs (266 to 267 atoms): 16 to 52 s each on one H100.", "r²SCAN single point with a search for lower states in our DFT code, 4 runs (266 atoms): 19 to 47 s each on one H100.", "HSE06 relaxation in our DFT code, 6 runs (266 atoms): 23 to 53 s each on one H100.", "TASK single point with a search for lower states in our DFT code, 3 runs (266 atoms): 21 to 30 s each on one H100."]}